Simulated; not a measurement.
{"formula": "MgAu2Zn2", "space_group": "I4/mmm", "property": "Mössbauer parameters", "of": {"nucleus": "197Au"}, "method": {"name": "r²SCAN", "program": "dft", "known_error": "Those of linear gold(I) were 11 to 38% too small, and those of square-planar gold(III) up to 1.9 mm/s off, most of all where the measured one is near zero."}, "notes": ["Spin–orbit coupling is left out, which can move the gradients at and beside Au. In our tests it moved some heavy elements' by next to nothing, and Bi's in Bi₂Se₃ by over half.", "The line was fitted to shifts from −1.47 to +2.45 mm/s, so one outside that range may be further off."], "structure": {"cell": {"a": 3.625, "c": 13.253}, "sites": [["Mg", "2a", 0, 0, 0], ["Au", "4e", 0, 0, 0.3971], ["Zn", "4d", 0, 0.5, 0.25]], "relaxed_in": "r²SCAN", "starting_structure": "a calculated one from the Alexandria database"}, "values": {"sites": {"Au": {"isomer_shift_mm_per_s": null, "quadrupole_splitting_mm_per_s": -3.7, "Vzz_1e21_V_per_m2": -34.8, "asymmetry": 0, "Vzz_axis": "along c (towards a neighbouring Au)"}}}, "ground_state": {"method": "r²SCAN", "program": "dft", "energy_above_hull_meV_per_atom": 36, "magnetic_order": "none"}, "notes_on_the_results": {"notes": ["The parameters are for atoms at rest. Velocities are for the γ ray of 77.3 keV. The splitting has the sign of eQVzz, for the ground level's tabulated quadrupole moment Q of +547 mb (Stone, IAEA, INDC(NDS)-0833, 2021).", "At Au the isomer shift comes out as +4.06 mm/s.", "By Löwdin's projections in the DFT code, Au's d orbitals hold 9.80 electrons, and dxy + dx²−y² − (dxz + dyz)/2 − dz² is +0.05, with z along the axis of Vzz. These counts move charge from anions to cations, so they compare only between sites with like neighbours, and to about 0.03 electron. A positive imbalance makes Vzz more positive, but uneven p orbitals, which aren't counted, often outweigh it.", "The isomer shift is against a source in Pt, from the density at the nucleus by a straight line that is fitted to the measured shifts of 12 sites. It misses those by nearly a fifth of their range, so the shift isn't given as a value."]}, "run_times": {"this_property": ["r²SCAN single point with electric field gradients (5 atoms, 4,608 k-points): 36 s on 4 vCPUs (Intel Xeon).", "r²SCAN single point with electric field gradients on a coarser k-mesh as a check (5 atoms, 2,352 k-points): 26 s on 4 vCPUs (Intel Xeon).", "r²SCAN single point (5 atoms, 1,125 k-points): 13 s on 4 vCPUs (AMD EPYC).", "Together these used 5.0 vCPU-minutes."]}}